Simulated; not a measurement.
{"formula": "NiIrO4", "space_group": "I4_1md", "property": "relaxed structure and formation energy", "method": {"name": "r²SCAN", "program": "our DFT code", "known_error": "On oxides and halides in our tests, it missed measured formation enthalpies by 0.07 eV per atom and volumes by 1% on average. Its competing phases and elements may have used any of our builds. Put on one zero, their energies agreed within 0.13 meV per atom in nine of ten, but about one magnetic run in fifty ended in another state."}, "notes": ["A learned potential took the relaxation's first steps, and DFT finished it. No distortion of lower symmetry was looked for, except any that an order of spins or orbitals brings, so the crystal may be unstable against one.", "The values with spin–orbit coupling rest on a further run, with no atom moved and the spins started along c. All the others leave it out. In our tests on six compounds, our DFT code and VASP differed by 0.01 eV per atom on average in the coupling's effect on the formation energy.", "The hull is built from a list of measured and predicted phases of these elements, in the same method. Most of those were relaxed by a learned potential and then loosely by DFT, which in a few left the potential's cell as it was.", "In our tests the cohesive energies of 22 transition metals missed by 0.4 eV per atom on average, and a compound carries its elements' errors in proportion.", "The states at the Fermi level are averaged over about 0.1 eV.", "A label such as O1 counts that element's sites, in the structure's order.", "The formation energy is relative to ferromagnetic fcc Ni, fcc Ir and O₂ molecules.", "Without a U, r²SCAN can turn an insulating oxide or halide with moments into a metal.", "r²SCAN can give a metal moments that are too large, or that the real one lacks, and can choose the wrong order."], "structure": {"cell": {"a": 6.229, "c": 6.12}, "sites": [["Ni", "4a", 0, 0, 0], ["Ir", "4a", 0, 0, 0.4902], ["O", "8b", 0, 0.1975, 0.2453], ["O", "8b", 0, 0.1951, 0.741]], "relaxed_in": "r²SCAN", "before_relaxation": {"source": "a calculated one from the Alexandria database", "space_group": "I4_1md", "cell": {"a": 6.393, "c": 6.226}, "sites": [["Ni", "4a", 0, 0, 0], ["Ir", "4a", 0, 0, 0.4851], ["O", "8b", 0, 0.1961, 0.2512], ["O", "8b", 0, 0.1965, 0.7338]]}}, "values": {"formation_energy_eV_per_atom": -0.965, "energy_above_hull_meV_per_atom": 0, "cohesive_energy_eV_per_atom": 4.82, "band_gap_eV": 0.0, "states_at_fermi_level_per_eV_per_atom": 0.32, "unenhanced_sommerfeld_coefficient_mJ_per_K2_per_mol_of_atoms": 0.75, "density_g_per_cm3": 8.81, "volume_Å3_per_atom": 9.89, "magnetic_order": "ferromagnetic", "kind_of_order_is_decided_in_this_method": true, "net_moment_μB_per_formula_unit": 1.01, "formation_energy_with_spin_orbit_eV_per_atom": -0.981, "band_gap_with_spin_orbit_eV": 0.0, "states_at_fermi_level_with_spin_orbit_per_eV_per_atom": 0.34, "dimensions_of_bonding": 3, "is_polar": true, "nearest_neighbours_Å": {"Ni–O": 1.88, "Ir–O": 1.9}, "neighbours": {"Ni": "6 O (2 at 1.88, 2 at 1.94 and 2 at 2.00 Å) [NiO₆ octahedron, angles 75 to 103°]", "Ir": "6 O (2 at 1.90, 2 at 1.94 and 2 at 1.96 Å) [IrO₆ octahedron, angles 77 to 102°]", "O1": "2 Ni at 1.88 and 1.94 Å and 1 Ir at 1.94 Å", "O2": "2 Ir at 1.90 and 1.96 Å and 1 Ni at 2.00 Å"}, "shortest_distances_of_other_pairs_Å": {"Ni–Ir": 3.0, "Ni–Ni": 3.47, "Ir–Ir": 3.47}, "lowest_mixture_of_other_formulas": [{"formula": "NiIr2O6", "space_group": "P4_2/mnm", "share_of_atoms": 0.75, "formation_energy_eV_per_atom": -0.985, "structure_is_by_analogy": true}, {"formula": "Ni2O3", "space_group": "R-3c", "share_of_atoms": 0.208, "formation_energy_eV_per_atom": -1.069, "structure_is_by_analogy": true}, {"formula": "O2", "space_group": "C2/m", "share_of_atoms": 0.042, "formation_energy_eV_per_atom": -0.028, "structure_is_from": "the Materials Project"}], "energy_above_that_mixture_meV_per_atom": -2}, "notes_on_the_results": {"notes": ["Through its 6 O, Ni shares edges with 2 Ir, and corners with 4 Ni (Ni–O–Ni 130°) and 4 Ir. Through its 6 O, Ir shares edges with 2 Ni, and corners with 4 Ni and 4 Ir (Ir–O–Ir 128°).", "Another structure of this formula, one from OQMD in space group Cmmm, lies 5 meV per atom above the crystal, which counts as a tie, and its volume is about 3% larger."]}, "run_times": {"relaxation_and_ground_state": ["The learned potential PET-OMat, first guess at the structure, which DFT may not use (12 atoms): 12 s on 4 vCPUs (Intel Xeon).", "Our DFT code, r²SCAN single point, 6 runs (12 atoms): from 8 s (6×6×6 k-mesh, light settings) to 23 s (6×6×6 k-mesh, spin-polarised, light settings) on 4 vCPUs, summing to 99 s.", "Our DFT code, r²SCAN single point, 10 runs (spin-polarised): from 7 s (24 atoms, 108 k-points, light settings) to 42 s (12 atoms, 9×9×9 k-mesh) on 16 vCPUs, summing to 3.4 min.", "Our DFT code, r²SCAN relaxation, 2 runs (spin-polarised): 14 s (12 atoms, 7×7×7 k-mesh, 7 steps) and 40 s (24 atoms, 144 k-points, 5 steps) on 16 vCPUs (AMD EPYC).", "Our DFT code, r²SCAN single point with band energies (12 atoms, 768 k-points, bands at 163 k-points, spin-polarised): 40 s on 16 vCPUs (Intel Xeon).", "Our DFT code, r²SCAN single point with density of states (12 atoms, 192 k-points, 1,536-point k-mesh for the density of states, spin-polarised): 45 s on 16 vCPUs (Intel Xeon).", "Our DFT code, r²SCAN+SOC single point with density of states (12 atoms, 192 k-points, 1,536-point k-mesh for the density of states): 18 s on 16 vCPUs (AMD EPYC).", "Together these used 1.7 vCPU-hours."]}}